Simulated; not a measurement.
{"formula": "Tl5AgI6", "space_group": "C2/m", "property": "relaxed structure and formation energy", "method": {"name": "r²SCAN+rVV10", "program": "our DFT code"}, "notes": ["A learned potential took the relaxation's first steps, and DFT finished it. No distortion of lower symmetry was looked for, except any that an order of spins or orbitals brings, so the crystal may be unstable against one.", "The values with spin–orbit coupling rest on a further run, with no atom moved. All the others leave it out. In our tests on six compounds, our DFT code and VASP differed by 0.01 eV per atom on average in the coupling's effect on the formation energy.", "The hull is built from a list of measured and predicted phases of these elements, in the same method. Most of those were relaxed by a learned potential and then loosely by DFT, which in a few left the potential's cell as it was.", "In our tests the cohesive energies of 22 transition metals missed by 0.4 eV per atom on average, and a compound carries its elements' errors in proportion.", "Without spin–orbit coupling, which lowers free atoms of Tl, Pb, Bi and Po, the cohesive energy is too high.", "A label such as Tl1 counts that element's sites, in the structure's order.", "The formation energy is relative to hcp Tl, fcc Ag and solid I₂.", "Our list of phases has no other structure of this formula, so none was compared.", "r²SCAN+rVV10 puts Cu's and Ag's filled d levels too high, so such a compound's gap is typically 1 to 2 eV too narrow, and can close.", "With spin–orbit coupling a gap in r²SCAN+rVV10 is usually too narrow, so it needn't be nearer the real one than the gap without."], "structure": {"cell": {"a": 8.437, "b": 14.087, "c": 8.321, "beta": 108.89}, "sites": [["Tl", "2a", 0, 0, 0], ["Tl", "4g", 0, 0.318, 0], ["Tl", "4h", 0, 0.1588, 0.5], ["Ag", "2d", 0, 0.5, 0.5], ["I", "4i", 0.2791, 0, 0.7595], ["I", "8j", 0.2206, 0.3488, 0.7222]], "relaxed_in": "r²SCAN+rVV10", "before_relaxation": {"source": "a calculated one from the Alexandria database", "space_group": "C2/m", "cell": {"a": 8.549, "b": 14.534, "c": 8.509, "beta": 109.7}, "sites": [["Tl", "2a", 0, 0, 0], ["Tl", "4g", 0, 0.326, 0], ["Tl", "4h", 0, 0.1632, 0.5], ["Ag", "2d", 0, 0.5, 0.5], ["I", "4i", 0.2722, 0, 0.7534], ["I", "8j", 0.2213, 0.3504, 0.7234]]}}, "values": {"formation_energy_eV_per_atom": -0.614, "energy_above_hull_meV_per_atom": 43, "cohesive_energy_eV_per_atom": 2.59, "band_gap_eV": 2.35, "gap_is_direct": false, "least_direct_gap_eV": 2.51, "density_g_per_cm3": 6.71, "volume_Å3_per_atom": 38.99, "magnetic_order": "none", "formation_energy_with_spin_orbit_eV_per_atom": -0.544, "band_gap_with_spin_orbit_eV": 2.01, "least_direct_gap_with_spin_orbit_eV": 2.18, "dimensions_of_bonding": 3, "is_polar": false, "nearest_neighbours_Å": {"Ag–I": 3.03, "Tl–I": 3.41}, "neighbours": {"Tl1": "6 I (4 at 3.45 and 2 at 3.55 Å) [TlI₆ octahedron, angles 76 to 104°]", "Tl2": "6 I (2 at 3.41, 2 at 3.43 and 2 at 3.59 Å) [TlI₆ octahedron, angles 80 to 98°]", "Tl3": "6 I (4 at 3.44 and 2 at 3.45 Å) [TlI₆ octahedron, angles 78 to 99°]", "Ag": "6 I (4 at 3.03 and 2 at 3.28 Å) [AgI₆ octahedron]", "I1": "1 Ag at 3.28 Å and 5 Tl (2 at 3.41, 2 at 3.45 and 1 at 3.55 Å)", "I2": "1 Ag at 3.03 Å and 5 Tl at 3.43 to 3.59 Å"}, "lowest_mixture_of_other_formulas": [{"formula": "TlI", "space_group": "Cmcm", "share_of_atoms": 0.5, "formation_energy_eV_per_atom": -0.724, "structure_is_from": "the Materials Project"}, {"formula": "Tl2AgI3", "space_group": "R-3", "share_of_atoms": 0.5, "formation_energy_eV_per_atom": -0.59, "structure_is_from": "the Materials Project"}], "energy_above_that_mixture_meV_per_atom": 43}, "notes_on_the_results": {"notes": ["Through their 6 I, Tl1 and Tl2 each share edges with 10 Tl and 2 Ag, and corners with 4 Tl (Tl–I–Tl 167 to 171°) and 2 Ag. Through its 6 I, Tl3 shares edges with 9 Tl and 3 Ag, and corners with 6 Tl (Tl–I–Tl 167 to 171°). Through its 6 I, Ag shares edges with 12 Tl, and corners with 6 Tl.", "No moments survive from a start with parallel spins.", "The band gap is indirect, from a point near k = (0.67, 0.04, −0.42) to the zone-boundary point k = (0.5, 0.5, −0.5). At their nearest, the two edges' k-points lie 0.26 Å⁻¹ apart. The least direct gap lies at the zone-boundary point k = (0.5, 0.5, −0.5). Here k is in the reciprocal axes of the conventional cell."], "on_the_method": {"known_error": "On compounds with a large volume per atom in our tests, it missed measured formation enthalpies by 0.06 eV per atom and volumes by 1.7% on average. Its competing phases and elements may have used any of our builds. Put on one zero, their energies agreed within 0.13 meV per atom in nine of ten, but about one magnetic run in fifty ended in another state."}}, "run_times": {"relaxation_and_ground_state": ["The learned potential PET-MAD, first guess at the structure, which DFT may not use (12 atoms): 15 s on 4 vCPUs (AMD EPYC).", "Our DFT code, r²SCAN+rVV10 single point, 2 runs (12 atoms): 12 s (16 k-points) and 24 s (3×3×3 k-mesh, spin-polarised) on 4 vCPUs (Intel Xeon).", "Our DFT code, r²SCAN+rVV10 relaxation, 2 runs (12 atoms): 12 s (3×3×3 k-mesh, 6 steps) and 13 s (84 k-points, 2 steps) on 16 vCPUs (Intel Xeon).", "Our DFT code, r²SCAN+rVV10 single point with band energies, 3 runs (12 atoms, 3×3×3 k-mesh): from 19 s (bands at 76 k-points) to 26 s (bands at 86 k-points) on 16 vCPUs (Intel Xeon), summing to 64 s.", "Our DFT code, r²SCAN+rVV10+SOC single point with band energies, 2 runs (12 atoms, 16 k-points): 16 s (bands at 10 k-points) and 28 s (with a search for the band edges over many further k-points) on 16 vCPUs (Intel Xeon).", "Together these used 39 vCPU-minutes."]}}